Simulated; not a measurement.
{"formula": "CoMn2SiO4", "space_group": "Cm", "property": "spontaneous polarisation and its reversal", "method": {"name": "r²SCAN+U (U = 2.3 eV on Co and 1.7 eV on Mn), with a search for a non-polar structure from which the Berry phase could be followed, at 0 K", "program": "The DFT code, with our own scripts for that search", "known_error": "The error of these figures isn't known, since our tests against measurement counted no such run."}, "notes": ["Of four far references that were found, DFT was given only the two that a learned potential, PET-OMat, chose after relaxing each itself. No value here is the potential's.", "References were sought only in the cell of the crystal's magnetic order. An antipolar order that needs a larger cell wasn't tried, and could lie far lower, even below the crystal.", "The search can miss a real ferroelectric, as in our tests it did NaNO₂, which reverses by turning its groups.", "The remaining notes are on the crystal's structure and ground state.", "In our tests on oxides, the gap in r²SCAN with a U missed measured ones by 0.5 eV on average, and was about as often too wide as too narrow.", "r²SCAN+U can choose the wrong magnetic order, or give one to a crystal that really has none.", "With a U, an order of the d orbitals can distort a crystal far more than it really does."], "caution": "Some of these results are doubtful; see the notes after them.", "values": {"spontaneous_polarisation_μC_per_cm2": null, "switching_barrier_upper_bound_meV_per_atom": null, "polar_well_depth_upper_bound_meV_per_atom": null, "ideal_switching_field_upper_bound_MV_per_cm": null}, "structure": {"cell": {"a": 7.141, "b": 6.861, "c": 5.102, "beta": 128.57}, "sites": [["Co", "2a", 0, 0, 0], ["Mn", "4b", 0.0754, 0.2159, 0.6561], ["Si", "2a", 0.5806, 0, 0.1504], ["O", "2a", 0.5943, 0, 0.4814], ["O", "2a", 0.8579, 0, 0.2771], ["O", "4b", 0.4464, 0.1927, 0.9133]], "relaxed_in": "r²SCAN+U (U = 2.3 eV on Co and 1.7 eV on Mn)", "starting_structure": "a calculated one from the Alexandria database"}, "ground_state": {"method": "r²SCAN+U", "program": "dft", "energy_above_hull_meV_per_atom": 372, "magnetic_order": "antiferromagnetic"}, "notes_on_the_results": {"notes": ["This run failed a check, so its figures are only in these notes, as calculated, and aren't given as values. The non-polar structure that was found is so distant that, without a firm path to it, it says little of the polar well.", "No polarisation or barrier is given. The reference is a non-polar structure halfway to the reversed crystal, but a point on the way to it couldn't be calculated. Each atom is taken straight to a nearby place of its kind in the reversed copy, so routes on which a group turns far, and most on which layers slide, aren't tried.", "Relaxed with its symmetry held, the reference has space group P-1, and came out 352 meV per atom above the crystal.", "With its own axes and origin, it has a = 4.98 Å, b = 5.012 Å, c = 5.39 Å, alpha = 117.18°, beta = 109.42° and gamma = 98.13°, with Co at 1a (0, 0, 0), Mn at 2i (0.313, 0.3134, 0.6382), Si at 1d (0.5, 0, 0), O at 2i (0.1611, 0.9415, 0.712) and O at 2i (0.3178, 0.7042, 0.0195).", "Another reference, in space group C2/m, lies 716 meV per atom above the crystal. It gives no polarisation, since it came out with no gap, or one under 0.15 eV, which in a magnet may be a failing of the calculation.", "The reference lies so high that it says little of how firmly the crystal is polar, and no depth is given for the polar well.", "The search found only far references, which take a large shear, or a shift of over 1.2 Å for some atom or 0.56 Å as a root mean square. A real crystal may well not switch by so long a route.", "With a U this crystal's electrons have several states, which weren't searched again in the reference. That could therefore lie lower, so its energy, the well's depth and the field aren't given as values. Where a reference slides back into the crystal, it is relaxed again from a symmetric filling of the orbitals, which can leave it tens of meV per atom too high.", "The remaining notes are on the crystal's structure and ground state.", "The crystal's relaxation began in space group Fmm2 with 8 atoms in the primitive cell, and didn't keep that symmetry.", "The lowest calculated mixture of competing phases rests on the fitted energy of Co, with which that metal's compounds are usually off by 0.1 eV for each of its atoms, and seldom by over 0.3. Alloys and other metal-rich compounds of Co are left out in r²SCAN+U, and one of them might lower the mixture.", "The pattern of the opposed spins is in doubt, since the order that was lowest in rougher runs seems to lack a change of structure by which the ground state gained.", "Against the structure on which the magnetic orders were first compared, the lowest one's relaxation strains the crystal by up to 5.1% and shifts atoms by up to 0.46 Å."]}, "run_times": {"this_property": ["The learned potential PET-OMat, screening of polarisation-switching paths (16 atoms, 4 paths): 30 s on 4 vCPUs (AMD EPYC).", "r²SCAN+U relaxation, 7 runs (16 atoms, spin-polarised): from 19 s (48 k-points, 2 steps) to 6.9 min (192 k-points, 38 steps) on 16 vCPUs (AMD EPYC), summing to 11 min.", "r²SCAN+U single point, 3 runs (16 atoms, spin-polarised): from 23 s (180 k-points) to 73 s (405 k-points) on 16 vCPUs (AMD EPYC), summing to 2.1 min.", "r²SCAN+U single point with band energies, 3 runs (16 atoms, 180 k-points, spin-polarised): from 21 s (bands at 15 k-points) to 38 s (bands at 299 k-points) on 16 vCPUs (AMD EPYC), summing to 83 s.", "r²SCAN+U single point with Berry-phase polarisation, 6 runs (16 atoms, 100 k-points, spin-polarised): 16 to 25 s each on 16 vCPUs (AMD EPYC), summing to 2.1 min.", "r²SCAN+U single point with Berry-phase polarisation, with its SCF unconverged, 2 runs (16 atoms, 100 k-points, spin-polarised): 4.0 to 7.5 min each on 16 vCPUs (AMD EPYC).", "Together these used 7.7 vCPU-hours."]}}